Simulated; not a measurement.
{"series": "Ions by the loss of F from BF₃₋ₙIₙ, in the gas", "what_changes": "the number of F ligands that I replaces, n", "about": "These values are gathered from the members' own records, and the series may have further members that aren't given here. A pair of members is compared in the methods that have both. The methods disagree on it if two put it in opposite orders, each by more than any stated margin, and it's otherwise too close to tell if one is within that margin. Signs are counted likewise. A percentage is null where the mean size is within the margin. Agreement between methods doesn't show that they're right.", "quantities": [{"quantity": "the threshold at 0 K of dissociative attachment, with the electron on what is lost, in eV", "methods_and_checks": ["A threshold is the least energy that an electron has to bring for the parts at rest, with no barrier or resonance calculated, and a negative one means that the step gives out energy. Single points in PySCF, in a triple-zeta basis with diffuse functions (quadruple zeta for CCSD(T)), on ωB97X-D3(BJ) structures, with a shared spin–orbit shift and, unless the value is vertical, zero-point energy. A member may never have been made. Each ion has the lowest form that any start reached. Other isomers weren't searched for, and may lie lower. Thresholds of attachment aren't checked against measurements."], "members": [{"member": "e⁻ + BF3 → BF2 + F⁻", "ωB97M-V": 4.0, "PBE0-D3(BJ)": 3.89, "r²SCAN-D4": 3.84, "B2GP-PLYP-D3(BJ)": 3.89, "CCSD(T)": 3.98}, {"member": "e⁻ + BF2I → BFI + F⁻", "ωB97M-V": 3.83, "PBE0-D3(BJ)": 3.7, "r²SCAN-D4": 3.64, "B2GP-PLYP-D3(BJ)": 3.69, "CCSD(T)": 3.75}, {"member": "e⁻ + BFI2 → BI2 + F⁻", "ωB97M-V": 3.67, "PBE0-D3(BJ)": 3.5, "r²SCAN-D4": 3.44, "B2GP-PLYP-D3(BJ)": 3.48, "CCSD(T)": 3.5}], "agreement": {"margin": 0.05, "all methods": {"on_each_member's_sign": {"agree": 3, "disagree": 0}, "on_each_pair's_order": {"agree": 3, "disagree": 0}}, "PBE0-D3(BJ) against ωB97M-V": {"on_each_member's_sign": {"agree": 3, "disagree": 0}, "on_each_pair's_order": {"agree": 3, "disagree": 0}, "mean_difference": -0.137, "mean_absolute_difference_as_percent_of_the_mean_size": 3.6, "mean_absolute_difference_in_changes_between_members_as_percent_of_their_mean_size": 18.2}, "r²SCAN-D4 against ωB97M-V": {"on_each_member's_sign": {"agree": 3, "disagree": 0}, "on_each_pair's_order": {"agree": 3, "disagree": 0}, "mean_difference": -0.193, "mean_absolute_difference_as_percent_of_the_mean_size": 5.0, "mean_absolute_difference_in_changes_between_members_as_percent_of_their_mean_size": 21.2}, "B2GP-PLYP-D3(BJ) against ωB97M-V": {"on_each_member's_sign": {"agree": 3, "disagree": 0}, "on_each_pair's_order": {"agree": 3, "disagree": 0}, "mean_difference": -0.147, "mean_absolute_difference_as_percent_of_the_mean_size": 3.8, "mean_absolute_difference_in_changes_between_members_as_percent_of_their_mean_size": 24.2}, "CCSD(T) against ωB97M-V": {"on_each_member's_sign": {"agree": 3, "disagree": 0}, "on_each_pair's_order": {"agree": 3, "disagree": 0}, "mean_difference": -0.09, "mean_absolute_difference_as_percent_of_the_mean_size": 2.3, "mean_absolute_difference_in_changes_between_members_as_percent_of_their_mean_size": 45.5}}}, {"quantity": "the threshold at 0 K of dissociative ionisation, in eV", "methods_and_checks": ["A threshold is the least energy that an electron has to bring for the parts at rest, with no barrier or resonance calculated, and a negative one means that the step gives out energy. Single points in PySCF, in a triple-zeta basis with diffuse functions (quadruple zeta for CCSD(T)), on ωB97X-D3(BJ) structures, with a shared spin–orbit shift and, unless the value is vertical, zero-point energy. A member may never have been made. Each ion has the lowest form that any start reached. Other isomers weren't searched for, and may lie lower. The check that follows covers only the members that are marked as within it. On 16 measured thresholds of dissociative ionisation (of halomethanes, three hydrides and three carbonyls), ωB97M-V is off by a mean of 0.25 eV (2.1%), which passes the limit of 3% that was set beforehand, as do its trends."], "members": [{"member": "e⁻ + BF2I → BFI⁺ + F + 2 e⁻", "ωB97M-V": 14.49, "PBE0-D3(BJ)": 14.44, "r²SCAN-D4": 14.5, "B2GP-PLYP-D3(BJ)": 14.41, "CCSD(T)": 14.49}, {"member": "e⁻ + BFI2 → BI2⁺ + F + 2 e⁻", "ωB97M-V": 13.75, "PBE0-D3(BJ)": 13.61, "r²SCAN-D4": 13.64, "B2GP-PLYP-D3(BJ)": 13.55, "CCSD(T)": 13.64}], "agreement": {"margin": 0.05, "all methods": {"on_each_member's_sign": {"agree": 2, "disagree": 0}, "on_each_pair's_order": {"agree": 1, "disagree": 0}}, "PBE0-D3(BJ) against ωB97M-V": {"on_each_member's_sign": {"agree": 2, "disagree": 0}, "on_each_pair's_order": {"agree": 1, "disagree": 0}, "mean_difference": -0.095, "mean_absolute_difference_as_percent_of_the_mean_size": 0.7, "mean_absolute_difference_in_changes_between_members_as_percent_of_their_mean_size": 12.2}, "r²SCAN-D4 against ωB97M-V": {"on_each_member's_sign": {"agree": 2, "disagree": 0}, "on_each_pair's_order": {"agree": 1, "disagree": 0}, "mean_difference": -0.05, "mean_absolute_difference_as_percent_of_the_mean_size": 0.4, "mean_absolute_difference_in_changes_between_members_as_percent_of_their_mean_size": 16.2}, "B2GP-PLYP-D3(BJ) against ωB97M-V": {"on_each_member's_sign": {"agree": 2, "disagree": 0}, "on_each_pair's_order": {"agree": 1, "disagree": 0}, "mean_difference": -0.14, "mean_absolute_difference_as_percent_of_the_mean_size": 1.0, "mean_absolute_difference_in_changes_between_members_as_percent_of_their_mean_size": 16.2}, "CCSD(T) against ωB97M-V": {"on_each_member's_sign": {"agree": 2, "disagree": 0}, "on_each_pair's_order": {"agree": 1, "disagree": 0}, "mean_difference": -0.055, "mean_absolute_difference_as_percent_of_the_mean_size": 0.4, "mean_absolute_difference_in_changes_between_members_as_percent_of_their_mean_size": 14.9}}}, {"quantity": "the threshold at 0 K of dissociative attachment, with the electron on what remains, in eV", "methods_and_checks": ["A threshold is the least energy that an electron has to bring for the parts at rest, with no barrier or resonance calculated, and a negative one means that the step gives out energy. Single points in PySCF, in a triple-zeta basis with diffuse functions (quadruple zeta for CCSD(T)), on ωB97X-D3(BJ) structures, with a shared spin–orbit shift and, unless the value is vertical, zero-point energy. A member may never have been made. Each ion has the lowest form that any start reached. Other isomers weren't searched for, and may lie lower. Thresholds of attachment aren't checked against measurements."], "members": [{"member": "e⁻ + BF2I → BFI⁻ + F", "ωB97M-V": 5.05, "PBE0-D3(BJ)": 5.16, "r²SCAN-D4": 5.23, "B2GP-PLYP-D3(BJ)": 5.16, "CCSD(T)": 5.03}, {"member": "e⁻ + BFI2 → BI2⁻ + F", "ωB97M-V": 5.05, "PBE0-D3(BJ)": 5.0, "r²SCAN-D4": 5.06, "B2GP-PLYP-D3(BJ)": 5.09, "CCSD(T)": 4.89}], "agreement": {"margin": 0.05, "all methods": {"on_each_member's_sign": {"agree": 2, "disagree": 0}, "on_each_pair's_order": {"agree": 0, "disagree": 0, "too_close_to_tell": 1}}, "PBE0-D3(BJ) against ωB97M-V": {"on_each_member's_sign": {"agree": 2, "disagree": 0}, "on_each_pair's_order": {"agree": 0, "disagree": 0, "too_close_to_tell": 1}, "mean_difference": 0.03, "mean_absolute_difference_as_percent_of_the_mean_size": 1.6, "mean_absolute_difference_in_changes_between_members_as_percent_of_their_mean_size": null}, "r²SCAN-D4 against ωB97M-V": {"on_each_member's_sign": {"agree": 2, "disagree": 0}, "on_each_pair's_order": {"agree": 0, "disagree": 0, "too_close_to_tell": 1}, "mean_difference": 0.095, "mean_absolute_difference_as_percent_of_the_mean_size": 1.9, "mean_absolute_difference_in_changes_between_members_as_percent_of_their_mean_size": null}, "B2GP-PLYP-D3(BJ) against ωB97M-V": {"on_each_member's_sign": {"agree": 2, "disagree": 0}, "on_each_pair's_order": {"agree": 0, "disagree": 0, "too_close_to_tell": 1}, "mean_difference": 0.075, "mean_absolute_difference_as_percent_of_the_mean_size": 1.5, "mean_absolute_difference_in_changes_between_members_as_percent_of_their_mean_size": null}, "CCSD(T) against ωB97M-V": {"on_each_member's_sign": {"agree": 2, "disagree": 0}, "on_each_pair's_order": {"agree": 0, "disagree": 0, "too_close_to_tell": 1}, "mean_difference": -0.09, "mean_absolute_difference_as_percent_of_the_mean_size": 1.8, "mean_absolute_difference_in_changes_between_members_as_percent_of_their_mean_size": null}}}]}